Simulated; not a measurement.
{"formula": "BaMgF4", "space_group": "Cmc2_1", "property": "relaxed structure and ground state", "method": {"name": "rev-vdW-DF2", "program": "VASP 6.6.1", "in_general": "The crystal is relaxed with density functional theory in VASP, a plane-wave PAW code, using rev-vdW-DF2, a nonlocal van der Waals functional, with spin. DFT starts from a learned potential's guess (PET-MAD or PET-OMat) where that lies near the starting structure, and from the starting structure too where the guess goes far. A few collinear magnetic orders are tried wherever a moment survives, and the relaxation keeps the starting symmetry unless such an order lowers it. All this is at 0 K, for perfectly ordered crystals, without zero-point energy, spin–orbit coupling or a Hubbard U. VASP gives the energies, forces and stresses, and our own optimiser moves the atoms and the cell, with the stress corrected for the finite cutoff."}, "structure": {"cell": {"a": 4.135, "b": 14.581, "c": 5.846}, "sites": [["Ba", "4a", 0, 0.1492, 0], ["Mg", "4a", 0, 0.4147, 0.0398], ["F", "4a", 0, 0.0789, 0.5503], ["F", "4a", 0, 0.3029, 0.234], ["F", "4a", 0, 0.3349, 0.7717], ["F", "4a", 0, 0.4729, 0.3556]], "relaxed_in": "rev-vdW-DF2", "starting_structure": "a measured one from the Crystallography Open Database", "before_relaxation": {"space_group": "Cmc2_1", "cell": {"a": 4.127, "b": 14.515, "c": 5.82}, "sites": [["Ba", "4a", 0, 0.1483, 0], ["Mg", "4a", 0, 0.4145, 0.0342], ["F", "4a", 0, 0.0789, 0.5434], ["F", "4a", 0, 0.3045, 0.2297], ["F", "4a", 0, 0.3347, 0.7692], ["F", "4a", 0, 0.4755, 0.345]]}}, "values": {"volume_Å3_per_atom": 14.69, "density_g_per_cm3": 4.48, "formation_energy_eV_per_atom": -3.861, "band_gap_eV": 6.98, "least_direct_gap_eV": 7.03, "magnetic_order": "none"}, "measured": ["Measured at 250 K: a = 4.127 Å, b = 14.515 Å and c = 5.820 Å (Posse et al., Acta Crystallographica B, 2009; COD 2104451). The relaxed volume is 1.1% larger. In the measured cell, the relaxed fractional coordinates put every atom within 0.05 Å of its measured place."], "notes_on_the_results": {"notes": ["Relaxed BaMgF₄: space group Cmc2_1, 12 atoms in the primitive cell, 14.69 Å³ per atom, 4.48 g/cm³", "Neighbours: Ba has 11 F at 2.62 to 3.38 Å [2 more F at 3.90 Å]. Mg has 6 F at 1.95 to 2.07 Å [MgF₆ octahedron, angles 80 to 99°]. F1 has 2 Mg at 2.07 Å (174° apart) and 3 Ba (1 at 2.82, 1 at 3.34 and 1 at 3.38 Å). F2 has 1 Mg at 1.99 Å and 3 Ba (1 at 2.63 and 2 at 2.68 Å). F3 has 1 Mg at 1.95 Å and 3 Ba (2 at 2.62 and 1 at 3.02 Å). F4 has 2 Mg at 1.96 and 2.03 Å (148° apart) and 2 Ba at 2.86 Å. The shortest Ba–Mg distance is 3.52 Å and Mg–Mg 3.84 Å.", "Formation energy: −3.861 eV per atom, from bcc Ba (space group Im-3m), hcp Mg (space group P6_3/mmc) and F₂ molecules.", "Magnetism: no moments survive from a start with parallel spins.", "Band gap (rev-vdW-DF2): 6.98 eV, indirect, from a point near k = (0.47, 0.03, 0) to Γ. The least direct gap is 7.03 eV, at Γ. Here k is in the reciprocal axes of the conventional cell."]}, "run_times": {"this_calculation": ["VASP, rev-vdW-DF2 single point, 2 runs (12 atoms): 56 s (36 k-points, spin-polarised, light settings) and 73 s (144 k-points) on 16 vCPUs.", "The learned potential PET-OMat, finite-difference Hessian to precondition DFT's relaxation (12 atoms): 12 s on 4 vCPUs (AMD EPYC).", "VASP, rev-vdW-DF2 relaxation (12 atoms, 36 k-points, 3 steps): 1.8 min on 16 vCPUs (Intel Xeon).", "VASP, rev-vdW-DF2 single point with band energies (12 atoms, 48 k-points, bands at 108 k-points): 1.9 min on 16 vCPUs (AMD EPYC).", "Together these used 93 vCPU-minutes."]}}